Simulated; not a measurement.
{"formula": "RbNpWO6", "space_group": "Imma", "property": "electric field gradients and quadrupole couplings", "method": {"name": "r²SCAN+U (U = 1 eV on Np and 3 eV on W)", "program": "dft", "known_error": "In our tests on 74 crystals, none a known magnet or with a U, 83 quadrupole couplings lay typically 10% from the measured ones, but small ones can be far off, and in four salts with nearly degenerate d orbitals Fe's Mössbauer splittings were mostly 1.6 to 3 times too large."}, "notes": ["The gradients are for atoms at rest. Vzz is the tensor's principal value of largest size. A coupling is the size of eQVzz/h, for the isotope's tabulated quadrupole moment Q (Stone, IAEA, INDC(NDS)-0833, 2021). A site's number counts its element's sites in the structure's order.", "Spin–orbit coupling is left out, which can move the gradients at and beside Np and W. In our tests it moved some heavy elements' by next to nothing, and Bi's in Bi₂Se₃ by over half.", "We haven't compared a gradient at W with measurement, so the known error doesn't cover it.", "The gradients are those of the magnetic state, whose order, uneven filling of the orbitals or slight distortion can give a site a gradient or an asymmetry that the structure's symmetry forbids. Where it makes a site's atoms differ, the largest is given. An NQR line leaves out the hyperfine field of that order, which would split it.", "The remaining notes are on the crystal's structure and ground state.", "The ground state's moments on neptunium are the spins alone, without the orbital moments that spin–orbit coupling brings. The real moments on neptunium, and their order, may be quite different, or they may vanish.", "With spin–orbit coupling a gap in r²SCAN+U is usually too narrow, so it needn't be nearer the real one than the gap without.", "r²SCAN+U can choose the wrong magnetic order, or give one to a crystal that really has none."], "caution": "Some of these results are doubtful; see the notes after them.", "values": {"sites": {"Rb": {"Vzz_1e21_V_per_m2": -0.26, "asymmetry": 0.53, "Vzz_axis": "along a", "isotope": "87Rb", "quadrupole_coupling_size_MHz": 0.851, "highest_NQR_line_MHz": 0.445}, "Np": {"Vzz_1e21_V_per_m2": null}, "W": {"Vzz_1e21_V_per_m2": 9.22, "asymmetry": 0.02}, "O1": {"Vzz_1e21_V_per_m2": 3.85, "asymmetry": 0.09, "isotope": "17O", "quadrupole_coupling_size_MHz": 2.38, "highest_NQR_line_MHz": 0.713}, "O2": {"Vzz_1e21_V_per_m2": 2.19, "asymmetry": 0.68, "isotope": "17O", "quadrupole_coupling_size_MHz": 1.36, "highest_NQR_line_MHz": 0.379}, "O3": {"Vzz_1e21_V_per_m2": -2.07, "asymmetry": 0.9, "isotope": "17O", "quadrupole_coupling_size_MHz": 1.28, "highest_NQR_line_MHz": 0.344}}}, "structure": {"cell": {"a": 7.407, "b": 7.807, "c": 10.776}, "sites": [["Rb", "4e", 0, 0.25, 0.6], ["Np", "4a", 0, 0, 0], ["W", "4c", 0.25, 0.25, 0.25], ["O", "4e", 0, 0.25, 0.2959], ["O", "4e", 0, 0.25, 0.9277], ["O", "16j", 0.2057, 0.0769, 0.129]], "relaxed_in": "r²SCAN+U (U = 1 eV on Np and 3 eV on W)", "starting_structure": "a calculated one from the Alexandria database"}, "ground_state": {"method": "r²SCAN+U", "program": "dft", "energy_above_hull_meV_per_atom": 70, "magnetic_order": "antiferromagnetic"}, "notes_on_the_results": {"notes": ["In 10²¹ V/m², Vzz comes out as −11.5 (asymmetry 0.45) at Np. That isn't given as a value, since the f shell may be partly filled, and this calculation can't be relied on for which of its orbitals are filled.", "Where the asymmetry is near 1, Vzz's sign and axis say little.", "The remaining notes are on the crystal's structure and ground state.", "The electrons with a U may settle in several states, and this is the lowest that a search found in this cell.", "The ground state's band edges weren't searched for again with spin–orbit coupling, so its gap with that may be too wide."]}, "run_times": {"this_property": ["r²SCAN+U single point with electric field gradients (36 atoms, 64 k-points, spin-polarised): 49 s on 16 vCPUs (Intel Xeon)."]}}